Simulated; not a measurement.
{"formula": "CdGe(PO4)2", "space_group": "C2/m", "property": "orbital make-up of the electronic states", "method": {"name": "r²SCAN, with Löwdin's projections of the states", "program": "our DFT code", "known_error": "In our tests on 61 crystals, our DFT code and VASP agreed within 0.05 eV on a centre and 1 point on a share nine times in ten, but another choice of orbitals often changes a share by 10 to 60% of itself, and typically moves a centre by 0.1 eV, or by 0.3 for an early metal's d and 0.7 for a metal's p."}, "notes": ["Our DFT code projects the states on free atoms' orbitals, made orthogonal by Löwdin's method, and our own script averages over energy, so counts and shares are approximate.", "A shell's centre is the mean energy of the middle 80% of its filled states, over all its element's atoms, and its marks are the means around their 10% and 90% points. Its count includes its share of the bonds, so a formally empty shell has one too.", "What a shell has below the lowest energy that is counted, as in the 2s bands of N, O and F, is left out, so its count can be short.", "In our tests against measurement (in arXiv:1505.05245 and arXiv:2007.11150), r²SCAN put the d states of Zn and Cd 1.6 to 3.2 eV too high.", "Energies are from the valence-band top, and states are counted down to −12 eV, or −17 for Cd 4d and Ge 4s. A shell may have gaps between its marks, so its centre is a mean and needn't be a level. Weight in a distant band can pull a mark far out, and the centre too.", "The shares of the highest filled and the lowest empty state are means over any states that are degenerate with them. Those within 0.3 eV can differ, since a flatter band nearby can outweigh that state.", "The remaining notes are on the crystal's structure and ground state.", "The gap in r²SCAN is typically 20 to 30% too narrow, by our tests."], "caution": "Some of these results are doubtful; see the notes after them.", "structure": {"cell": {"a": 7.776, "b": 5.146, "c": 6.833, "beta": 90.39}, "sites": [["Cd", "2a", 0, 0, 0], ["Ge", "2c", 0, 0, 0.5], ["P", "4i", 0.3528, 0, 0.28], ["O", "4i", 0.2309, 0, 0.4544], ["O", "4i", 0.2734, 0, 0.0797], ["O", "8j", 0.03, 0.2535, 0.7008]], "relaxed_in": "r²SCAN", "starting_structure": "a calculated one, made by putting other elements into a structure from the Materials Project or the Crystallography Open Database and relaxing it with the learned potential PET-OMat"}, "values": {"filled_shells": {"Cd 4d": {"electrons_per_atom": 10.0, "centre_eV": -6.34, "lower_mark_eV": -7.0, "upper_mark_eV": -4.6}, "Ge 4s": {"electrons_per_atom": 0.6, "centre_eV": -10.0, "lower_mark_eV": -11.2, "upper_mark_eV": -5.5}, "Ge 4p": {"electrons_per_atom": 1.0, "centre_eV": -6.97, "lower_mark_eV": -9.2, "upper_mark_eV": -3.4}, "P 3p": {"electrons_per_atom": 1.1, "centre_eV": -5.58, "lower_mark_eV": -8.3, "upper_mark_eV": -2.7}, "O 2p": {"electrons_per_atom": 5.1, "centre_eV": -3.3, "lower_mark_eV": -7.6, "upper_mark_eV": -0.9}}, "shares_within_0.3_eV_of_the_valence_band_top_percent": {"O 2p": 97, "Cd 4d": 1, "P 3p": 1, "the rest": 1}, "shares_within_0.3_eV_of_the_conduction_band_bottom_percent": {"Ge 4s": 19, "O 2p": 6, "P 3p": 3, "the rest": 72}, "shares_of_the_highest_filled_state_percent": {"O 2p": 98, "Cd 4d": 1, "the rest": 1}, "shares_of_the_lowest_empty_state_percent": {"Ge 4s": 19, "P 3p": 3, "O 2p": 3, "the rest": 75}}, "ground_state": {"method": "r²SCAN", "program": "our DFT code", "energy_above_hull_meV_per_atom": 8, "magnetic_order": "none"}, "notes_on_the_results": {"notes": ["The rest of the states lies in shells that aren't named, such as most elements' outer s, or in no orbital, as between the atoms. At the conduction-band bottom it is so large that the named shells are a poor description. Most metals' empty p shells aren't projected on, so their neighbours' counts and shares take in part of that weight."]}, "run_times": {"this_property": ["Our DFT code, r²SCAN single point with density of states (12 atoms, 144 k-points, 1,352-point k-mesh for the density of states): 23 s on 16 vCPUs (Intel Xeon)."]}}